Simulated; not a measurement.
{"material": "amorphous SiO₂/largely crystalline HfO₂ with an oxide layer of 75% Y and 25% Nb", "family": "dipole layers between amorphous silica and largely crystalline hafnia", "design": {"dopant": "Nb", "codopant": "Y", "share": 75}, "added_cations_1e14_per_cm2": {"Nb": 1.81, "Y": 5.44}, "method": "Learned potentials made this structure. NEP89 quenched the two films, and PET-MAD relaxed them, and then, with every mass set to 25 u, melted the middle of the stack at 5000 K, held it at 3200 K for 4.5 ps, cooled it to 1400 K in 9 ps and then to 100 K, and relaxed it. r²SCAN at 500 eV (PAW, Γ point, dipole correction) then relaxed it for up to 12 steps, towards 0.12 eV/Å. Atoms tagged 0 stayed where the potentials put them, and those tagged 2 moved as one body. The undoped stacks' and crystalline oxides' values were calculated beforehand in the DFT code, with the same PAW files. A threshold shift is the vacuum step of a blank, which is the same stack with a layer of HfO₂, less this stack's.", "check_against_measurements": "This method missed its check: for six elements, differences between mean shifts were 0.32 V off, where 0.25 was allowed and predicting no change gives 0.44. That supports a large change's direction, and not its size. The other quantities are unchecked. No measured shift was compared for Nb. Measured with Y alone, in other stacks: −0.14 V for 0.1 nm of its oxide, and −0.22 V for 0.7 nm (Zheng et al., IEEE Transactions on Electron Devices, 2022).", "limits": "There is no silicon channel, gate metal or fixed charge, and the layer was put at the interface by hand. The potentials have no explicit long-range electrostatics. PET-MAD's energies favour large dipoles more than r²SCAN's do, so it probably exaggerates differences between layers. The slab's free faces can set its gap. The melt's height is fixed by an assumed volume for each oxide, which the added thickness mostly repeats.", "note": "This is one small glass. Its step scatters from glass to glass by 0.6 to 1.2 V, depending on the layer, so only the mean of many is a prediction. A state's shares are as the DFT code divides it among the atoms, and another division would give other shares.", "zero_of_the_shifts": "The blank only adds HfO₂ to HfO₂, which should shift nothing, yet its vacuum step lies 0.26 ± 0.05 V from that of the stack with no layer, for an unknown cause. So the zero of these shifts is unsure by about that much, and those from the blank were mostly more negative than the measured ones.", "threshold_shift_of_all_cells_V": {"mean": -0.374, "standard_error": 0.071, "cells": 128, "mean_from_the_stack_with_no_layer": -0.109}, "r2SCAN": {"vacuum_step_hafnia_less_silica_eV": -0.714, "slab_gap_eV": 3.361, "highest_filled_state_shares": {"O": 0.95, "Si": 0.0, "Hf": 0.04, "Y": 0.0, "Nb": 0.0}, "lowest_empty_state_shares": {"O": 0.31, "Si": 0.02, "Hf": 0.01, "Y": 0.01, "Nb": 0.64}, "threshold_shift_V": -1.192, "largest_force_left_eV_per_angstrom": 0.079, "dopants": {"Nb": {"effective_coordination_number": 4.46, "oxygen_bond_angstrom": 1.915, "share_of_its_oxygens_on_Si": 0.7, "share_of_its_oxygens_on_Hf": 0.1}, "Y": {"effective_coordination_number": 5.48, "oxygen_bond_angstrom": 2.258, "share_of_its_oxygens_on_Si": 0.44, "share_of_its_oxygens_on_Hf": 0.59}}, "Si_O_Si_bridges": 40, "oxygens_on_one_Si": 16, "O_O_bonds": 0}, "structure_from_the_learned_potentials": {"cell_angstrom": [10.5, 10.5, 30.0], "elements": "O O O O O Si O Si O O O O Si O Si O Si O Si O O O O Si O Si Si Si O Si O O O Si O Si Si O Si Si O O Si O O Si O Si O O O O O O O Si Si O O O O Si O O O O O O Si O O Si O Hf O O O O Hf Hf O O Hf O O Hf O O Hf O Hf O O O O O Hf O Hf O O O O O O O Hf O O O Hf Hf Hf O O Hf O Hf Hf O O O Hf Hf Hf O O O O O O Hf Hf Hf O O Hf O O O O O O Hf Y O O Y O O O Nb Y O O O O Y Y Y O O O Nb O O", "tags": "0001011101010110011000000001011011100000001011011100110001011111101111011222212112112211212122221211222212212112211212122211112221121112111112121111111111111111111111", "positions_angstrom": [[1.98, 3.914, 8.238], [7.871, 2.614, 8.355], [5.545, 5.747, 6.859], [5.19, 8.048, 10.866], [4.013, 0.08, 6.279], [2.767, 0.317, 12.648], [4.112, 6.177, 9.536], [2.108, 5.034, 11.541], [9.98, 6.447, 5.478], [6.992, 8.772, 14.707], [4.756, 4.007, 8.627], [0.208, 7.754, 14.178], [0.583, 4.335, 8.967], [6.884, 9.868, 10.239], [7.676, 10.252, 14.271], [0.914, 9.46, 9.217], [7.845, 2.907, 6.74], [2.81, 1.812, 13.312], [2.334, 10.078, 9.679], [8.814, 4.104, 6.219], [8.344, 1.584, 5.905], [6.611, 7.559, 8.537], [1.002, 4.284, 5.824], [5.262, 9.753, 6.895], [1.362, 9.98, 6.703], [8.335, 0.04, 6.427], [10.143, 5.045, 6.318], [1.534, 8.681, 14.406], [5.351, 8.254, 6.272], [6.835, 5.226, 14.163], [1.577, 9.881, 13.3], [2.798, 0.661, 8.531], [1.651, 4.392, 12.942], [7.439, 0.555, 11.214], [2.17, 1.784, 15.775], [9.176, 7.733, 6.116], [5.084, 4.227, 7.058], [10.095, 8.07, 7.413], [2.203, 3.553, 6.649], [0.196, 9.522, 7.768], [6.27, 3.27, 6.49], [4.989, 9.603, 8.482], [6.924, 3.524, 11.573], [9.394, 0.018, 7.682], [8.756, 1.122, 10.436], [4.501, 4.668, 10.025], [2.123, 1.965, 6.344], [3.701, 7.355, 10.54], [4.186, 10.185, 13.126], [5.824, 4.5, 10.915], [6.756, 10.362, 6.767], [8.835, 9.25, 5.498], [2.792, 6.594, 11.682], [7.732, 10.352, 12.644], [10.26, 2.956, 9.14], [2.582, 0.539, 6.932], [6.294, 7.138, 6.989], [2.994, 8.613, 9.891], [7.734, 7.048, 6.308], [8.147, 6.314, 14.169], [8.296, 3.67, 10.72], [0.711, 5.477, 16.798], [5.6, 6.154, 13.758], [3.288, 4.099, 10.919], [2.465, 0.387, 11.064], [10.331, 5.324, 7.92], [6.523, 1.909, 11.488], [0.925, 5.056, 10.395], [8.806, 2.554, 9.664], [7.17, 4.048, 13.064], [3.7, 4.014, 6.241], [5.954, 8.748, 9.526], [8.71, 10.187, 20.258], [1.785, 7.393, 22.995], [5.283, 0.71, 24.522], [0.035, 1.024, 22.696], [5.282, 3.517, 24.46], [9.835, 6.211, 16.317], [8.786, 2.143, 22.99], [5.161, 1.208, 18.982], [8.885, 1.488, 17.018], [1.783, 0.71, 24.517], [3.579, 3.81, 20.411], [5.166, 7.266, 17.128], [5.286, 8.77, 24.468], [5.286, 7.394, 22.999], [9.162, 9.862, 14.852], [3.424, 10.364, 18.653], [3.536, 10.059, 24.094], [1.782, 2.387, 20.908], [0.037, 10.061, 24.092], [6.912, 7.766, 18.874], [3.534, 1.025, 22.702], [8.785, 5.958, 24.52], [5.28, 5.957, 24.522], [7.039, 8.802, 22.517], [1.815, 1.137, 19.288], [0.035, 6.277, 22.7], [8.969, 1.268, 19.021], [5.263, 7.662, 20.828], [1.783, 5.957, 24.515], [3.534, 6.277, 22.7], [1.781, 3.518, 24.455], [7.034, 6.278, 22.707], [8.83, 2.409, 20.812], [3.528, 3.547, 22.505], [0.032, 4.806, 24.084], [5.257, 10.234, 20.542], [0.034, 8.798, 22.514], [8.869, 4.909, 20.318], [0.036, 3.798, 20.402], [3.531, 4.807, 24.086], [5.284, 2.143, 22.993], [1.752, 10.186, 20.671], [3.566, 5.215, 18.911], [7.036, 10.06, 24.098], [5.298, 2.418, 20.746], [1.784, 2.142, 22.986], [6.98, 9.066, 20.394], [1.788, 8.768, 24.464], [8.784, 3.519, 24.459], [0.03, 3.548, 22.502], [6.441, 8.77, 16.986], [5.274, 6.352, 19.132], [10.483, 8.996, 20.35], [8.756, 7.739, 20.824], [7.033, 3.551, 22.507], [7.035, 1.028, 22.708], [8.786, 8.77, 24.472], [5.158, 1.798, 16.98], [4.767, 9.526, 15.877], [7.033, 4.808, 24.091], [7.051, 3.834, 20.322], [3.53, 9.107, 20.45], [0.168, 7.635, 18.94], [8.79, 0.711, 24.519], [1.842, 6.393, 19.27], [3.427, 2.401, 18.966], [5.333, 4.933, 20.686], [6.605, 10.233, 18.365], [1.726, 4.916, 20.653], [3.544, 8.801, 22.512], [1.786, 7.675, 20.91], [8.786, 7.396, 23.0], [7.091, 2.609, 16.527], [10.45, 2.175, 14.308], [8.352, 8.088, 16.814], [0.109, 0.649, 16.049], [0.163, 2.428, 18.928], [6.807, 0.966, 14.89], [7.096, 2.353, 18.847], [9.055, 7.605, 15.117], [8.763, 6.473, 18.711], [1.149, 4.34, 15.753], [1.899, 6.532, 17.089], [1.393, 9.369, 15.888], [6.809, 4.464, 15.559], [3.151, 8.348, 16.89], [4.931, 8.158, 13.813], [4.339, 1.012, 15.164], [2.909, 7.849, 14.54], [3.427, 7.736, 18.992], [0.195, 10.472, 18.566], [1.507, 3.006, 14.402], [6.864, 5.127, 18.681], [0.341, 5.036, 18.364]]}, "structure_after_r2SCAN": {"cell_angstrom": [10.5, 10.5, 30.0], "elements": "O O O O O Si O Si O O O O Si O Si O Si O Si O O O O Si O Si Si Si O Si O O O Si O Si Si O Si Si O O Si O O Si O Si O O O O O O O Si Si O O O O Si O O O O O O Si O O Si O Hf O O O O Hf Hf O O Hf O O Hf O O Hf O Hf O O O O O Hf O Hf O O O O O O O Hf O O O Hf Hf Hf O O Hf O Hf Hf O O O Hf Hf Hf O O O O O O Hf Hf Hf O O Hf O O O O O O Hf Y O O Y O O O Nb Y O O O O Y Y Y O O O Nb O O", "tags": "0001011101010110011000000001011011100000001011011100110001011111101111011222212112112211212122221211222212212112211212122211112221121112111112121111111111111111111111", "positions_angstrom": [[1.98, 3.914, 8.238], [7.871, 2.614, 8.355], [5.545, 5.747, 6.859], [5.206, 8.044, 10.847], [4.013, 0.08, 6.279], [2.711, 0.438, 12.576], [4.072, 6.228, 9.485], [2.108, 5.078, 11.525], [9.98, 6.447, 5.478], [6.928, 8.881, 14.567], [4.756, 4.007, 8.627], [0.137, 7.863, 13.967], [0.583, 4.335, 8.967], [6.874, 9.905, 10.175], [7.623, 10.351, 14.159], [0.914, 9.46, 9.217], [7.845, 2.907, 6.74], [2.774, 1.913, 13.277], [2.298, 10.135, 9.697], [8.814, 4.104, 6.219], [8.344, 1.584, 5.905], [6.611, 7.559, 8.537], [1.002, 4.284, 5.824], [5.262, 9.753, 6.895], [1.362, 9.98, 6.703], [8.335, 0.04, 6.427], [10.143, 5.045, 6.318], [1.456, 8.773, 14.268], [5.351, 8.254, 6.272], [6.808, 5.38, 14.023], [1.516, 10.014, 13.215], [2.798, 0.661, 8.531], [1.632, 4.466, 12.925], [7.406, 0.612, 11.129], [2.086, 1.842, 15.731], [9.176, 7.733, 6.116], [5.084, 4.227, 7.058], [10.095, 8.07, 7.413], [2.203, 3.553, 6.649], [0.196, 9.522, 7.768], [6.27, 3.27, 6.49], [4.989, 9.603, 8.482], [6.905, 3.587, 11.516], [9.394, 0.018, 7.682], [8.758, 1.153, 10.408], [4.494, 4.726, 9.997], [2.123, 1.965, 6.344], [3.696, 7.392, 10.526], [4.135, 10.278, 12.972], [5.844, 4.601, 10.852], [6.756, 10.362, 6.767], [8.835, 9.25, 5.498], [2.786, 6.629, 11.653], [7.684, 10.41, 12.544], [10.26, 2.956, 9.14], [2.582, 0.539, 6.932], [6.294, 7.138, 6.989], [3.01, 8.718, 10.004], [7.734, 7.048, 6.308], [8.107, 6.463, 13.911], [8.305, 3.72, 10.705], [0.643, 5.634, 16.664], [5.541, 6.247, 13.589], [3.304, 4.155, 10.914], [2.35, 0.548, 11.01], [10.331, 5.324, 7.92], [6.497, 1.976, 11.374], [0.928, 5.074, 10.378], [8.804, 2.588, 9.662], [7.096, 4.085, 13.027], [3.7, 4.014, 6.241], [5.959, 8.752, 9.514], [8.639, 10.439, 20.045], [1.719, 7.681, 22.787], [5.216, 0.998, 24.315], [-0.032, 1.311, 22.489], [5.215, 3.805, 24.253], [9.787, 6.334, 16.091], [8.719, 2.431, 22.782], [5.106, 1.456, 18.778], [8.812, 1.662, 16.83], [1.716, 0.998, 24.31], [3.51, 4.06, 20.21], [5.116, 7.431, 16.933], [5.22, 9.058, 24.261], [5.22, 7.682, 22.792], [9.106, 9.963, 14.723], [3.371, 10.606, 18.448], [3.469, 10.347, 23.886], [1.723, 2.657, 20.684], [-0.03, 10.349, 23.885], [6.84, 7.999, 18.689], [3.468, 1.312, 22.495], [8.719, 6.246, 24.312], [5.214, 6.244, 24.315], [6.972, 9.09, 22.31], [1.76, 1.405, 19.064], [-0.032, 6.564, 22.493], [8.898, 1.52, 18.831], [5.2, 7.933, 20.629], [1.717, 6.245, 24.308], [3.468, 6.565, 22.492], [1.715, 3.805, 24.248], [6.968, 6.566, 22.5], [8.76, 2.668, 20.606], [3.462, 3.835, 22.298], [-0.034, 5.094, 23.877], [5.198, 10.502, 20.342], [-0.032, 9.085, 22.307], [8.801, 5.161, 20.161], [-0.028, 4.055, 20.197], [3.464, 5.095, 23.879], [5.217, 2.431, 22.786], [1.689, 10.466, 20.452], [3.495, 5.46, 18.732], [6.97, 10.348, 23.891], [5.242, 2.679, 20.534], [1.717, 2.43, 22.779], [6.907, 9.321, 20.194], [1.722, 9.056, 24.256], [8.717, 3.807, 24.251], [-0.037, 3.836, 22.294], [6.399, 8.935, 16.813], [5.212, 6.581, 18.957], [10.426, 9.261, 20.14], [8.696, 8.002, 20.608], [6.966, 3.839, 22.3], [6.968, 1.316, 22.501], [8.72, 9.057, 24.264], [5.109, 2.034, 16.774], [4.71, 9.674, 15.71], [6.966, 5.096, 23.884], [6.987, 4.082, 20.128], [3.466, 9.375, 20.241], [0.116, 7.898, 18.736], [8.723, 0.999, 24.312], [1.776, 6.643, 19.102], [3.378, 2.651, 18.759], [5.266, 5.188, 20.506], [6.526, 10.445, 18.148], [1.656, 5.184, 20.479], [3.477, 9.089, 22.305], [1.722, 7.958, 20.702], [8.72, 7.684, 22.792], [7.055, 2.805, 16.314], [10.392, 2.264, 14.224], [8.301, 8.211, 16.638], [0.038, 0.715, 15.971], [0.092, 2.674, 18.719], [6.755, 1.068, 14.759], [7.038, 2.588, 18.636], [9.0, 7.713, 14.937], [8.701, 6.716, 18.572], [1.074, 4.406, 15.728], [1.833, 6.691, 16.916], [1.272, 9.409, 15.762], [6.848, 4.739, 15.475], [3.106, 8.504, 16.711], [4.88, 8.26, 13.688], [4.299, 1.149, 15.033], [2.848, 7.969, 14.384], [3.372, 7.969, 18.807], [0.13, 10.708, 18.356], [1.442, 3.087, 14.376], [6.809, 5.369, 18.515], [0.236, 5.278, 18.236]]}, "run_times": ["melt and quench of 2 cells with the learned potential PET-MAD, 64 runs (166 atoms): 2,129 to 5,341 s each on 4 vCPUs (AMD EPYC, Intel Xeon).", "r²SCAN relaxation, 128 runs (166 atoms): 112 to 781 s each on 16 vCPUs (AMD EPYC, Intel Xeon).", "HSE06 single point, 4 runs (166 atoms): 390 to 720 s each on 16 vCPUs (AMD EPYC, Intel Xeon)."]}